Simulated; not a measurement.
{"formula": "RbInW2O8", "space_group": "P-3m1", "property": "Seebeck coefficient against doping and temperature", "of": {"carriers": "holes"}, "method": {"name": "Boltzmann equation at a constant relaxation time, on r²SCAN's bands with spin–orbit coupling", "program": "The DFT code and BoltzTraP2 26.3.1", "known_error": "In our only tests with gaps over 1 eV in r²SCAN, on three oxides and TiCoSb, whose gaps reach 2.2 eV, it fell short of all 14 measured coefficients, typically by a third."}, "notes": ["BoltzTraP2 interpolated the bands from 51 k-points that symmetry leaves distinct, and misses further points near the edges by about 4 meV.", "Each mass is that of one parabolic band with as many holes and the same conductivity or Seebeck coefficient.", "The values without an axis are for grains of all orientations side by side.", "While one sign of carrier conducts, the coefficient depends on how the relaxation time changes with energy, and not on its length. The second set of values has scattering in proportion to the density of states, which in doped crystals missed measurements by more, nearly always falling short, and sometimes had the wrong sign.", "Doping only moves the Fermi level in the static crystal's bands, which is crude at 10²¹ per cm³. Phonon drag and polarons are left out, and whether the crystal can be so doped or so heated isn't calculated.", "The remaining notes are on the crystal's structure and ground state.", "A real form can lie above another if it is made at high pressure or temperature. DFT can also misrank two forms, as r²SCAN puts rutile above anatase, and hcp Co above bcc.", "In a wide-gap oxide of Ti, V, Nb, Ta, Mo or W, the gap in r²SCAN is typically 0 to 15% below the measured edge of absorption, by our tests."], "caution": "Some of these results are doubtful; see the notes after them.", "structure": {"cell": {"a": 5.875, "c": 7.584}, "sites": [["Rb", "1a", 0, 0, 0], ["In", "1b", 0, 0, 0.5], ["W", "2d", "1/3", "2/3", 0.2564], ["O", "2d", "1/3", "2/3", 0.0274], ["O", "6i", 0.1664, 0.8336, 0.3298]], "relaxed_in": "r²SCAN", "starting_structure": "a calculated one from the Materials Project"}, "values": {"net_doping_per_cm3": [1e+18, 1e+19, 1e+20, 1e+21], "seebeck_coefficient_microvolt_per_K": {"300 K": [766, 568, 370, 174], "600 K": [822, 623, 425, 226], "900 K": [856, 658, 459, 261]}, "seebeck_coefficient_with_scattering_by_density_of_states_microvolt_per_K": {"300 K": [726, 527, 331, 147], "600 K": [799, 601, 403, 207], "900 K": [838, 639, 441, 244]}, "seebeck_coefficient_by_axis_microvolt_per_K": {"a": {"300 K": [767, 568, 370, 174], "600 K": [824, 626, 428, 230], "900 K": [859, 661, 462, 264]}, "c": {"300 K": [765, 566, 368, 172], "600 K": [815, 616, 418, 218], "900 K": [848, 650, 451, 253]}}, "conductivity_over_relaxation_time_1e18_per_ohm_m_s": {"300 K": [0.0074, 0.074, 0.73, 6.8], "600 K": [0.0051, 0.051, 0.51, 4.8], "900 K": [0.0039, 0.039, 0.39, 3.7]}, "conductivity_over_relaxation_time_by_axis_1e18_per_ohm_m_s": {"a": {"300 K": [0.0076, 0.076, 0.76, 7.0], "600 K": [0.0054, 0.054, 0.54, 5.0], "900 K": [0.0041, 0.041, 0.41, 3.9]}, "c": {"300 K": [0.0068, 0.068, 0.68, 6.3], "600 K": [0.0046, 0.046, 0.46, 4.3], "900 K": [0.0034, 0.034, 0.33, 3.2]}}, "fermi_level_below_the_valence_band_top_eV": {"300 K": [-0.17, -0.11, -0.05, 0.01], "600 K": [-0.4, -0.28, -0.16, -0.04], "900 K": [-0.64, -0.47, -0.29, -0.1]}, "conductivity_mass_in_electron_masses": {"300 K": [3.8, 3.8, 3.9, 4.2], "600 K": [5.5, 5.5, 5.5, 5.9], "900 K": [7.3, 7.3, 7.3, 7.7]}, "seebeck_mass_in_electron_masses": {"300 K": [8.3, 8.3, 8.2, 7.6], "600 K": [6.3, 6.3, 6.3, 6.0], "900 K": [5.5, 5.5, 5.5, 5.3]}, "highest_power_factor_over_relaxation_time_1e10_W_per_m_K2_s": {"300 K": 20, "600 K": 25, "900 K": 25}, "doping_at_that_power_factor_per_cm3": {"300 K": 9e+20, "600 K": 1e+21, "900 K": 1e+21}, "seebeck_coefficient_at_that_power_factor_microvolt_per_K": {"300 K": 183, "600 K": 226, "900 K": 261}, "gap_of_these_bands_eV": 5.2}, "ground_state": {"method": "r²SCAN", "program": "dft", "energy_above_hull_meV_per_atom": 18, "magnetic_order": "none"}, "notes_on_the_results": {"notes": ["The bands have a gap of 5.20 eV, against a gap of 5.24 eV without spin–orbit coupling.", "Within 0.3 eV of their top, the valence bands have maxima at M (3 valleys), at A (one valley, 0.05 eV lower), at a point near k = (0.18, 0.18, 0) (6 valleys, 0.13 eV lower), at A (one valley, 0.14 eV lower) and further off at other points. Here k is in the reciprocal axes of the conventional cell. Valleys with a barrier of under 15 meV between them count as one.", "The highest power factor is sought among the dopings of 10¹⁷ to 10²¹ per cm³ that give the coefficient the carriers' own sign, and leave the Fermi level within 0.5 eV of the gap. At 600 and 900 K it is still rising at one of those limits.", "The remaining notes are on the crystal's structure and ground state.", "Another structure of this formula, one built by analogy with a form of RbGdW₂O₈, in space group C2/c, lies 17 meV per atom below the crystal."]}, "run_times": {"this_property": ["r²SCAN+SOC single point with band energies, 2 runs (12 atoms, 48 k-points): 10 s (bands at 31 k-points) and 10 s (bands at 52 k-points) on 16 vCPUs (AMD EPYC).", "BoltzTraP2, band interpolation and Boltzmann transport (12 atoms, 15 bands, 51 irreducible k-points): 5 s on 4 vCPUs (Intel Xeon).", "BoltzTraP2, band interpolation and search for valleys (12 atoms, 15 bands, 51 irreducible k-points): 2 s on 4 vCPUs (Intel Xeon).", "Together these used 5.8 vCPU-minutes."]}}